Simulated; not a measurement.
{"material": "amorphous SiO₂/largely crystalline HfO₂ with an oxide layer of 50% Al and 50% Mg, at 3.6×10¹⁴ cations/cm²", "family": "thinner and thicker dipole layers between amorphous silica and largely crystalline hafnia", "design": {"dopant": "Mg", "codopant": "Al", "share": 50, "cations": 4}, "added_cations_1e14_per_cm2": {"Al": 1.81, "Mg": 1.81}, "method": "Learned potentials made this structure. NEP89 quenched the two films, and PET-MAD relaxed them, and then, with every mass set to 25 u, melted the middle of the stack at 5000 K, held it at 3200 K for 4.5 ps, cooled it to 1400 K in 9 ps and then to 100 K, and relaxed it. r²SCAN at 500 eV (PAW, Γ point, dipole correction) then relaxed it for up to 12 steps, towards 0.12 eV/Å. Atoms tagged 0 stayed where the potentials put them, and those tagged 2 moved as one body. The undoped stacks' and crystalline oxides' values were calculated beforehand in the DFT code, with the same PAW files. A threshold shift is the vacuum step of a blank, which is the same stack with a layer of HfO₂, less this stack's. The blank's layer has as many cations as this one. What HSE06 adds to the blank is taken from a blank with eight. No cell was tested for whether bonds still join the silica to the hafnia.", "check_against_measurements": "At this dose the method failed its check. With La, Al and Y, mean shifts from the blank were 0.165 V off, where predicting no shift gives 0.166, though the three came out in the measured order. From the stack with no layer, which wasn't the check's zero, they were 0.05 V off. The measured values were interpolated or scaled from other doses, and the other elements and quantities are unchecked at this one. Measured with Al alone, in other stacks: +40 mV for each 10¹⁴/cm² (Suarez-Segovia et al., IEEE Electron Device Letters), and +0.12 V for 0.56 nm of its oxide (Zheng et al., IEEE Transactions on Electron Devices, 2022). Measured with Mg alone, in other stacks: −0.2 V (Ritzenthaler et al., ICICDT 2015) and −0.5 V (Sato et al., VLSI Symposium 2008), both at unknown doses.", "limits": "There is no silicon channel, gate metal or fixed charge, and the layer was put at the interface by hand. The potentials have no explicit long-range electrostatics. PET-MAD's energies favour large dipoles more than r²SCAN's do, so it probably exaggerates differences between layers. The slab's free faces can set its gap. The melt's height is fixed by an assumed volume for each oxide, which the added thickness mostly repeats.", "note": "This is one small glass. Its step scatters from glass to glass by 0.6 to 1.2 V, depending on the layer, so only the mean of many is a prediction. A state's shares are as the DFT code divides it among the atoms, and another division would give other shares.", "zero_of_the_shifts": "The blank only adds HfO₂ to HfO₂, which should shift nothing, yet its vacuum step lies 0.21 ± 0.05 V from that of the stack with no layer, for an unknown cause. So the zero of these shifts is unsure by about that much, and those from the blank were mostly more negative than the measured ones. This layer's mean shift is negative from the blank and positive from the stack with no layer, so the calculation doesn't show which way it moves a threshold.", "threshold_shift_of_all_cells_V": {"mean": -0.054, "standard_error": 0.075, "cells": 126, "mean_from_the_stack_with_no_layer": 0.156}, "r2SCAN": {"vacuum_step_hafnia_less_silica_eV": -1.448, "slab_gap_eV": 4.073, "highest_filled_state_shares": {"O": 0.93, "Si": 0.02, "Hf": 0.04, "Al": 0.01, "Mg": 0.0}, "lowest_empty_state_shares": {"O": 0.41, "Si": 0.0, "Hf": 0.59, "Al": 0.0, "Mg": 0.0}, "threshold_shift_V": 0.105, "largest_force_left_eV_per_angstrom": 0.114, "dopants": {"Al": {"effective_coordination_number": 4.39, "oxygen_bond_angstrom": 1.822, "share_of_its_oxygens_on_Si": 0.67, "share_of_its_oxygens_on_Hf": 0.44}, "Mg": {"effective_coordination_number": 4.45, "oxygen_bond_angstrom": 2.038, "share_of_its_oxygens_on_Si": 0.5, "share_of_its_oxygens_on_Hf": 0.7}}, "Si_O_Si_bridges": 40, "oxygens_on_one_Si": 16, "O_O_bonds": 0}, "structure_from_the_learned_potentials": {"cell_angstrom": [10.5, 10.5, 27.0], "elements": "O O O O O Si Si O Si Si Si O Si Si O O O Si O Si Si O O Si Si Si O O O O O Si O O O O O O O O Si O O O Si O O O O O O O O Si O O O Si Si O Si Si Si O Si O Si O O O O O Hf O O O Hf O Hf O O O O O O O Hf O O O Hf Hf O O O O Hf O O O O O O Hf Hf O Hf O Hf O O Hf O O Hf Hf O O Hf O Hf O Hf O Hf O Hf O O Hf O Hf O O Hf O O O O O O O Hf Hf O Al Mg O O Al Mg O O", "tags": "101011000000111100101101001100010011001110100001010111001011010010110110211222221212112212212221212111111112222111222112211211122212121221211211111111111", "positions_angstrom": [[9.284, 7.503, 9.968], [6.463, 9.793, 5.079], [8.118, 6.39, 12.106], [7.145, 3.904, 5.46], [5.814, 9.618, 14.784], [9.392, 0.797, 8.878], [5.062, 9.721, 5.917], [4.737, 3.018, 6.003], [2.286, 0.317, 5.997], [1.471, 7.931, 7.266], [6.609, 5.971, 8.352], [3.157, 4.156, 7.733], [1.287, 3.105, 13.538], [8.482, 6.214, 10.558], [1.19, 8.078, 8.847], [10.22, 3.247, 13.423], [5.326, 6.929, 7.978], [5.747, 4.28, 6.195], [3.828, 8.184, 10.458], [3.699, 2.698, 7.193], [0.071, 8.508, 9.988], [5.013, 2.618, 11.022], [3.79, 0.089, 5.361], [5.422, 9.504, 16.33], [8.681, 3.822, 6.028], [6.807, 9.943, 8.346], [10.051, 10.03, 9.68], [2.861, 10.206, 14.078], [4.597, 8.189, 5.807], [6.177, 4.528, 7.746], [0.676, 4.201, 8.372], [3.991, 1.943, 9.952], [8.748, 3.639, 7.648], [8.982, 10.395, 5.14], [1.635, 2.13, 14.94], [6.939, 6.037, 9.927], [1.889, 9.407, 6.708], [8.011, 6.479, 7.631], [9.752, 2.228, 9.578], [7.758, 0.672, 8.857], [2.192, 4.274, 9.075], [4.516, 2.015, 8.412], [2.041, 4.516, 13.685], [9.978, 0.842, 7.356], [9.97, 1.032, 5.74], [5.452, 10.163, 7.456], [8.366, 7.775, 5.317], [2.611, 2.881, 9.915], [2.732, 6.909, 7.013], [1.009, 8.202, 11.258], [0.962, 0.732, 5.132], [2.205, 2.029, 12.679], [3.994, 0.349, 10.372], [2.865, 1.304, 14.017], [9.45, 2.54, 5.381], [2.49, 1.681, 6.87], [5.404, 9.381, 12.181], [7.912, 9.303, 5.658], [4.814, 9.426, 10.643], [6.168, 9.304, 9.696], [9.066, 6.73, 6.372], [6.498, 9.862, 13.312], [4.341, 6.862, 6.668], [4.889, 5.607, 5.763], [3.268, 5.577, 13.53], [9.337, 5.275, 5.69], [9.721, 3.742, 8.949], [6.647, 0.981, 13.103], [0.046, 7.358, 6.702], [2.358, 5.594, 9.996], [9.23, 4.823, 10.076], [7.828, 9.237, 7.292], [9.593, 9.39, 20.381], [9.249, 5.872, 18.201], [0.373, 8.889, 14.271], [0.206, 0.64, 20.102], [6.924, 7.639, 21.472], [5.773, 2.389, 21.911], [4.334, 2.388, 20.392], [2.965, 9.381, 21.854], [6.973, 2.272, 17.446], [0.521, 5.89, 21.917], [9.528, 3.688, 16.111], [5.774, 5.893, 21.911], [3.521, 6.465, 14.89], [9.423, 2.301, 18.252], [6.925, 4.14, 21.477], [2.964, 5.884, 21.865], [1.22, 0.254, 16.949], [0.206, 4.138, 20.105], [9.59, 2.39, 20.384], [10.416, 9.282, 16.153], [2.928, 0.638, 19.906], [5.454, 4.138, 20.095], [2.965, 2.38, 21.87], [4.795, 7.984, 16.548], [9.592, 5.89, 20.38], [4.172, 2.382, 18.271], [0.521, 2.387, 21.921], [6.56, 6.633, 14.398], [1.846, 5.847, 17.588], [1.742, 2.662, 17.69], [6.822, 6.071, 17.464], [5.618, 2.653, 12.849], [2.213, 8.328, 14.226], [4.539, 0.397, 16.558], [8.04, 0.631, 17.787], [5.455, 7.636, 20.086], [4.336, 5.886, 20.391], [2.931, 7.626, 19.906], [8.212, 2.393, 21.849], [8.175, 7.502, 17.777], [1.83, 8.283, 16.239], [4.284, 5.926, 18.266], [1.673, 7.635, 21.491], [1.672, 4.135, 21.497], [8.181, 4.14, 19.892], [9.292, 0.574, 16.165], [5.498, 5.894, 15.93], [8.181, 0.644, 19.892], [6.922, 0.64, 21.475], [3.607, 9.383, 18.376], [2.977, 0.736, 17.855], [8.212, 9.39, 21.842], [3.003, 4.292, 17.787], [2.69, 6.855, 12.641], [8.68, 4.289, 14.281], [2.929, 4.127, 19.913], [0.522, 9.387, 21.918], [4.338, 9.386, 20.383], [7.065, 4.296, 15.743], [1.674, 0.636, 21.493], [4.358, 4.201, 16.258], [0.209, 7.64, 20.097], [8.089, 4.141, 17.525], [5.774, 9.39, 21.905], [8.213, 5.893, 21.844], [9.37, 9.302, 18.195], [8.183, 7.637, 19.89], [6.732, 9.586, 17.351], [9.289, 6.058, 14.372], [5.452, 0.64, 20.09], [0.2, 2.085, 16.629], [3.043, 7.479, 17.738], [7.13, 3.903, 13.001], [8.202, 7.434, 14.128], [5.234, 2.41, 16.472], [8.766, 8.049, 15.925], [4.295, 2.017, 14.325], [2.434, 7.191, 10.81], [6.348, 5.736, 12.604], [4.611, 4.848, 13.003], [7.834, 8.972, 13.349]]}, "structure_after_r2SCAN": {"cell_angstrom": [10.5, 10.5, 27.0], "elements": "O O O O O Si Si O Si Si Si O Si Si O O O Si O Si Si O O Si Si Si O O O O O Si O O O O O O O O Si O O O Si O O O O O O O O Si O O O Si Si O Si Si Si O Si O Si O O O O O Hf O O O Hf O Hf O O O O O O O Hf O O O Hf Hf O O O O Hf O O O O O O Hf Hf O Hf O Hf O O Hf O O Hf Hf O O Hf O Hf O Hf O Hf O Hf O O Hf O Hf O O Hf O O O O O O O Hf Hf O Al Mg O O Al Mg O O", "tags": "101011000000111100101101001100010011001110100001010111001011010010110110211222221212112212212221212111111112222111222112211211122212121221211211111111111", "positions_angstrom": [[9.349, 7.523, 9.936], [6.463, 9.793, 5.079], [8.168, 6.385, 12.014], [7.145, 3.904, 5.46], [5.936, 9.515, 14.596], [9.401, 0.8, 8.879], [5.062, 9.721, 5.917], [4.737, 3.018, 6.003], [2.286, 0.317, 5.997], [1.471, 7.931, 7.266], [6.609, 5.971, 8.352], [3.157, 4.156, 7.733], [1.215, 2.885, 13.138], [8.537, 6.229, 10.481], [1.245, 8.051, 8.879], [10.16, 3.082, 12.981], [5.326, 6.929, 7.978], [5.747, 4.28, 6.195], [3.841, 8.114, 10.319], [3.699, 2.698, 7.193], [0.118, 8.543, 10.006], [4.924, 2.493, 10.976], [3.79, 0.089, 5.361], [5.312, 9.249, 16.036], [8.681, 3.822, 6.028], [6.807, 9.943, 8.346], [10.106, 10.048, 9.676], [2.693, 9.987, 13.705], [4.597, 8.189, 5.807], [6.177, 4.528, 7.746], [0.676, 4.201, 8.372], [3.901, 1.862, 9.9], [8.748, 3.639, 7.648], [8.982, 10.395, 5.14], [1.519, 1.923, 14.544], [6.948, 6.034, 9.929], [1.889, 9.407, 6.708], [8.011, 6.479, 7.631], [9.761, 2.228, 9.578], [7.771, 0.658, 8.874], [2.181, 4.228, 9.039], [4.516, 2.015, 8.412], [1.992, 4.282, 13.283], [9.978, 0.842, 7.356], [9.97, 1.032, 5.74], [5.452, 10.163, 7.456], [8.366, 7.775, 5.317], [2.542, 2.817, 9.847], [2.732, 6.909, 7.013], [1.08, 8.215, 11.28], [0.962, 0.732, 5.132], [2.122, 1.789, 12.297], [3.877, 0.256, 10.225], [2.768, 1.084, 13.647], [9.45, 2.54, 5.381], [2.49, 1.681, 6.87], [5.297, 9.417, 12.078], [7.912, 9.303, 5.658], [4.768, 9.392, 10.543], [6.17, 9.276, 9.67], [9.066, 6.73, 6.372], [6.523, 9.796, 13.109], [4.341, 6.862, 6.668], [4.889, 5.607, 5.763], [3.188, 5.374, 13.299], [9.337, 5.275, 5.69], [9.73, 3.726, 8.932], [6.715, 0.923, 12.961], [0.046, 7.358, 6.702], [2.369, 5.549, 9.918], [9.252, 4.836, 10.03], [7.828, 9.237, 7.292], [9.408, 9.108, 19.943], [9.068, 5.605, 17.769], [0.068, 8.787, 13.864], [0.021, 0.358, 19.663], [6.74, 7.358, 21.034], [5.588, 2.108, 21.473], [4.149, 2.106, 19.954], [2.78, 9.1, 21.416], [6.809, 2.021, 17.03], [0.336, 5.608, 21.479], [9.381, 3.429, 15.692], [5.589, 5.611, 21.473], [3.366, 6.181, 14.698], [9.263, 2.023, 17.828], [6.74, 3.859, 21.039], [2.779, 5.603, 21.427], [1.042, 0.009, 16.52], [0.022, 3.856, 19.666], [9.406, 2.108, 19.946], [10.21, 9.051, 15.794], [2.743, 0.356, 19.468], [5.269, 3.856, 19.657], [2.78, 2.098, 21.432], [4.697, 7.733, 16.138], [9.407, 5.608, 19.942], [3.991, 2.095, 17.851], [0.337, 2.105, 21.483], [6.487, 6.477, 14.037], [1.682, 5.566, 17.122], [1.57, 2.397, 17.282], [6.669, 5.746, 17.019], [5.658, 2.574, 12.727], [1.874, 8.183, 13.73], [4.378, 0.106, 16.201], [7.869, 0.385, 17.371], [5.27, 7.354, 19.648], [4.151, 5.604, 19.953], [2.746, 7.344, 19.467], [8.027, 2.112, 21.411], [7.968, 7.229, 17.36], [1.602, 8.033, 15.748], [4.112, 5.66, 17.824], [1.488, 7.353, 21.052], [1.487, 3.853, 21.059], [7.996, 3.858, 19.454], [9.106, 0.336, 15.757], [5.365, 5.608, 15.458], [7.996, 0.362, 19.454], [6.737, 0.359, 21.036], [3.383, 9.083, 17.931], [2.789, 0.455, 17.437], [8.028, 9.109, 21.404], [2.845, 4.023, 17.346], [2.673, 6.658, 12.394], [8.648, 4.142, 13.875], [2.744, 3.846, 19.475], [0.338, 9.106, 21.48], [4.153, 9.104, 19.945], [6.927, 4.006, 15.232], [1.489, 0.354, 21.054], [4.242, 3.894, 15.86], [0.024, 7.359, 19.658], [7.92, 3.888, 17.067], [5.589, 9.108, 21.466], [8.028, 5.612, 21.406], [9.215, 9.03, 17.782], [7.998, 7.356, 19.451], [6.55, 9.296, 17.145], [9.27, 5.882, 14.16], [5.267, 0.358, 19.652], [0.038, 1.831, 16.216], [2.881, 7.19, 17.216], [7.148, 3.855, 12.517], [8.147, 7.259, 13.749], [5.052, 2.097, 16.103], [8.551, 7.846, 15.548], [4.191, 1.77, 14.008], [2.443, 7.148, 10.629], [6.299, 5.647, 12.226], [4.616, 4.712, 12.894], [7.799, 8.845, 12.996]]}, "run_times": ["melt and quench of 2 cells with the learned potential PET-MAD, 64 runs (153 atoms): 1,910 to 5,342 s each on 4 vCPUs (AMD EPYC, Intel Xeon).", "r²SCAN relaxation, 128 runs (153 atoms): 105 to 599 s each on 16 vCPUs (AMD EPYC, Intel Xeon).", "HSE06 single point, 3 runs (153 atoms): 315 to 392 s each on 16 vCPUs (AMD EPYC)."]}